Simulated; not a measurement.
{"material": "TiN(001) on LaScO₃(001) (orthorhombic perovskite structure)", "family": "metal films on oxides and halides", "design": {"metal": "TiN(001)", "substrate": "LaScO3(001)"}, "interface": "TiN(001) on LaScO₃(001) (orthorhombic perovskite structure)", "metal_structure": "rock salt", "model": "A clean film on a clean face, at 0 K. It is strained to a common cell with at least six of its atoms to a layer, and never to a smaller one or a multiple of that, even where the two lattices match, so it usually meets the face at many different sites. The work of adhesion is the work to part them, or twice the metal's surface energy if that is less. The contact angle follows from it by the Young–Dupré equation.", "method": "r²SCAN+rVV10 with PAW at 450 eV, in the DFT code. The learned potential PET-MAD searched for the face's reconstruction and the film's placing, and DFT relaxed the lowest that it found, with the ceramic's lower half held and the film's outer layers rigid. There is no dipole correction. Each material's crystal and surface energy, and an insulator's band edges, were calculated once beforehand, and aren't among this design's timed runs.", "check_against_measurements": {"summary": "The work of adhesion was compared with published wetting, mostly read at second hand (Harding 1970, Ogino 1973, Li 1992, Gladkikh 2015, and others). Nearly all is of liquid drops, whose works were divided by 0.78, the median ratio of the liquids' measured tensions to the calculated surface energies. On 46 pairs, changes were 0.73 J/m² off, against 0.84 for predicting none, but changes of substrate alone were no better than predicting none, and Fe, Co and Ni on silica came out about 1 J/m² too low. So the least change is supported only for a change of metal. A single contact angle, fitted to all pairs, does better, at 0.60. Pairs that reacted in the laboratory were left out, though some are allowed here, such as Ti on MgO. The angle was not scored, and the height and the barrier are unchecked. Three pairs that were found later, on Y₂O₃ and BaTiO₃, were missed by 0.4 to 0.6 J/m², and leave those figures nearly as they are. Only 16 of the listed crystals were compared, so the rest are unchecked, as are films of Sb, Bi and compounds.", "properties": {"work of adhesion": {"bar": "missed, with an error in a change of 0.73 J/m² where at most 0.45 was allowed, and 73% of signs right where 80% were needed", "least_change_taken_as_resolved": "0.8 J/m²"}}, "failed": {"a work of adhesion's change between two substrates": "an error in a change of 0.68 J/m², against a bar of 0.45 and 0.60 for predicting no change"}}, "warnings": ["The film is perfectly ordered, and none of its elements is let gather at a face. Its contact angle is only formal."], "work_of_adhesion_J_per_m2": 1.14, "work_to_part_J_per_m2": 1.14, "work_to_part_before_sides_relax_J_per_m2": 1.68, "work_to_part_by_PET_MAD_J_per_m2": 0.83, "contact_angle_degrees": 111, "metal_surface_energy_J_per_m2": 1.78, "ceramic_surface_energy_mean_of_both_faces_J_per_m2": 1.52, "first_layer_above_highest_ceramic_atom_angstrom": 2.07, "first_layer_to_nearest_ceramic_atom": {"N–O": {"least_angstrom": 2.66, "mean_angstrom": 2.82}, "N–La": {"least_angstrom": 2.79, "mean_angstrom": 3.62}, "N–Sc": {"least_angstrom": 3.06, "mean_angstrom": 3.67}, "Ti–O": {"least_angstrom": 2.0, "mean_angstrom": 2.83}, "Ti–La": {"least_angstrom": 3.3, "mean_angstrom": 3.56}, "Ti–Sc": {"least_angstrom": 3.36, "mean_angstrom": 3.59}}, "in_the_top_angstrom_of_a_cell_of_the_bare_face": "3 O, 2 La and 2 Sc", "area_angstrom2": 139.9, "film_principal_strains": [0.0131, -0.0334], "angle_as_laid_between_film_shortest_in_plane_bond_and_face_shortest_repeat_degrees": 46.3, "k_mesh": [5, 1, 1], "electron_barrier_with_HSE06_edges_eV": 1.69, "ceramic_HSE06_gap_on_its_mesh_eV": 5.86, "barrier_range_over_the_middle_atoms_eV": 0.4, "barrier_definition": "The bulk's HSE06 conduction edge, lined up on the electrostatic potential at the slab's middle atoms, less the slab's r²SCAN+rVV10 Fermi level. The range is the span of those atoms' line-ups. That span is between single sites of a thin, relaxed slab, and isn't the mean's error. In 173 test designs the innermost atoms alone moved the mean by at most about 0.25 eV.", "bulk_HSE06_and_r2SCAN_edges_seconds_on_16_CPUs": 309, "crystals": ["LaScO₃ is indexed in Pnma, with a = 5.776 Å, b = 8.071 Å, c = 5.665 Å, as DFT relaxed it. It started from the Crystallography Open Database's entry 1532823, which PET-MAD relaxed first."], "structure_relaxed_by_PET_MAD": {"cell_angstrom": [[5.776, 0.0, 0.0], [0.0, 24.214, 0.0], [0.0, 0.0, 29.794]], "elements": ["O", "O", "O", "O", "O", "O", "O", "O", "O", "La", "La", "La", "Sc", "Sc", "Sc", "Sc", "Sc", "Sc", "La", "La", "La", "O", "O", "O", "O", "O", "O", "O", "O", "O", "O", "O", "O", "O", "O", "O", "O", "O", "O", "La", "La", "La", "Sc", "Sc", "Sc", "Sc", "Sc", "Sc", "La", "La", "La", "O", "O", "O", "O", "O", "O", "O", "O", "O", "O", "O", "O", "O", "O", "O", "O", "O", "O", "La", "La", "La", "Sc", "Sc", "Sc", "Sc", "Sc", "Sc", "La", "La", "La", "O", "O", "O", "O", "O", "O", "O", "O", "O", "O", "O", "O", "O", "O", "O", "O", "O", "O", "La", "La", "La", "Sc", "Sc", "Sc", "Sc", "Sc", "Sc", "La", "La", "La", "O", "O", "O", "O", "O", "O", "O", "O", "O", "Ti", "Ti", "Ti", "Ti", "Ti", "Ti", "Ti", "Ti", "Ti", "Ti", "Ti", "Ti", "Ti", "Ti", "Ti", "Ti", "N", "N", "N", "N", "N", "N", "N", "N", "N", "N", "N", "N", "N", "N", "N", "N", "Ti", "Ti", "Ti", "Ti", "Ti", "Ti", "Ti", "Ti", "Ti", "Ti", "Ti", "Ti", "Ti", "Ti", "Ti", "Ti", "N", "N", "N", "N", "N", "N", "N", "N", "N", "N", "N", "N", "N", "N", "N", "N", "Ti", "Ti", "Ti", "Ti", "Ti", "Ti", "Ti", "Ti", "Ti", "Ti", "Ti", "Ti", "Ti", "Ti", "Ti", "Ti", "N", "N", "N", "N", "N", "N", "N", "N", "N", "N", "N", "N", "N", "N", "N", "N", "Ti", "Ti", "Ti", "Ti", "Ti", "Ti", "Ti", "Ti", "Ti", "Ti", "Ti", "Ti", "Ti", "Ti", "Ti", "Ti", "N", "N", "N", "N", "N", "N", "N", "N", "N", "N", "N", "N", "N", "N", "N", "N"], "positions_angstrom": [[3.713, 4.114, 5.5], [3.713, 12.186, 5.5], [3.713, 20.257, 5.5], [3.713, 8.003, 5.502], [3.713, 16.075, 5.502], [3.713, 24.146, 5.502], [0.271, 2.022, 5.806], [0.271, 10.094, 5.806], [0.271, 18.165, 5.806], [2.697, 6.058, 6.321], [2.697, 14.129, 6.321], [2.697, 22.2, 6.321], [5.529, 0.083, 6.372], [5.529, 8.155, 6.372], [5.529, 16.226, 6.372], [5.529, 3.96, 6.371], [5.529, 12.032, 6.371], [5.529, 20.103, 6.371], [2.684, 2.023, 6.149], [2.684, 10.094, 6.149], [2.684, 18.166, 6.149], [0.149, 6.058, 6.53], [0.149, 14.13, 6.53], [0.149, 22.201, 6.53], [1.631, 3.757, 7.514], [1.631, 11.828, 7.514], [1.631, 19.899, 7.514], [1.63, 0.295, 7.516], [1.63, 8.366, 7.516], [1.63, 16.438, 7.516], [4.666, 3.684, 8.126], [4.666, 11.755, 8.126], [4.666, 19.826, 8.126], [4.666, 0.357, 8.128], [4.666, 8.428, 8.128], [4.666, 16.499, 8.128], [3.124, 6.056, 8.607], [3.124, 14.128, 8.607], [3.124, 22.199, 8.607], [0.253, 2.021, 9.157], [0.253, 10.093, 9.157], [0.253, 18.164, 9.157], [2.876, 24.213, 9.166], [2.876, 8.07, 9.166], [2.876, 16.142, 9.166], [2.877, 4.042, 9.165], [2.877, 12.114, 9.165], [2.877, 20.185, 9.165], [5.584, 6.056, 9.18], [5.584, 14.127, 9.18], [5.584, 22.198, 9.18], [2.703, 2.02, 9.693], [2.703, 10.092, 9.693], [2.703, 18.163, 9.693], [1.18, 4.453, 10.339], [1.18, 12.525, 10.339], [1.18, 20.596, 10.339], [1.18, 7.654, 10.339], [1.18, 15.725, 10.339], [1.18, 23.796, 10.339], [4.053, 4.429, 10.914], [4.068, 12.512, 10.896], [4.069, 20.609, 10.867], [4.069, 7.639, 10.866], [4.069, 15.734, 10.895], [4.053, 23.821, 10.913], [5.576, 2.02, 11.534], [5.549, 10.094, 11.615], [5.549, 18.159, 11.619], [2.684, 6.061, 11.98], [2.676, 14.125, 11.99], [2.682, 22.192, 11.978], [5.772, 24.214, 12.029], [5.761, 8.029, 12.0], [5.773, 16.119, 12.03], [5.772, 4.037, 12.029], [5.774, 12.13, 12.03], [5.761, 20.222, 11.998], [3.114, 2.022, 12.01], [3.093, 10.109, 12.002], [3.091, 18.149, 12.004], [0.284, 6.02, 12.562], [0.284, 14.125, 12.574], [0.283, 22.233, 12.559], [1.699, 3.527, 13.27], [1.831, 11.823, 13.078], [1.783, 19.852, 13.06], [1.705, 0.505, 13.267], [1.784, 8.403, 13.062], [1.835, 16.421, 13.073], [4.545, 3.685, 13.737], [4.659, 12.057, 13.825], [4.599, 20.058, 13.71], [4.551, 0.344, 13.744], [4.596, 8.192, 13.712], [4.663, 16.186, 13.83], [3.076, 6.016, 14.529], [3.008, 14.124, 14.782], [3.079, 22.234, 14.527], [5.691, 2.02, 14.881], [5.609, 10.015, 14.933], [5.609, 18.231, 14.934], [2.748, 0.05, 14.9], [2.744, 8.113, 14.75], [2.718, 16.221, 14.845], [2.746, 3.983, 14.902], [2.718, 12.026, 14.849], [2.743, 20.14, 14.75], [5.548, 6.133, 14.864], [5.501, 14.124, 14.789], [5.549, 22.114, 14.86], [3.411, 2.017, 15.676], [3.26, 10.074, 15.104], [3.255, 18.177, 15.082], [0.993, 4.435, 15.83], [0.99, 11.78, 15.852], [0.99, 20.22, 15.774], [0.992, 8.023, 15.775], [0.992, 16.468, 15.849], [0.999, 23.803, 15.834], [1.012, 20.18, 17.798], [1.02, 17.042, 17.858], [1.019, 14.113, 18.136], [1.019, 11.19, 17.86], [1.012, 8.055, 17.798], [1.004, 4.958, 17.851], [0.986, 2.007, 18.146], [1.005, 23.276, 17.847], [3.879, 20.165, 18.069], [3.885, 17.149, 18.084], [3.894, 14.115, 18.133], [3.884, 11.081, 18.081], [3.878, 8.066, 18.07], [3.881, 5.038, 18.102], [3.836, 2.012, 17.911], [3.881, 23.193, 18.102], [2.453, 18.646, 17.91], [2.488, 15.601, 17.927], [2.488, 12.631, 17.928], [2.452, 9.586, 17.91], [2.465, 6.538, 17.866], [2.449, 3.514, 17.954], [2.45, 0.506, 17.953], [2.465, 21.694, 17.865], [-0.456, 18.621, 17.752], [-0.458, 15.58, 17.931], [-0.459, 12.652, 17.934], [-0.456, 9.612, 17.754], [-0.464, 6.518, 17.78], [-0.473, 3.485, 17.906], [-0.475, 0.534, 17.908], [-0.464, 21.717, 17.78], [2.413, 21.676, 20.04], [2.416, 18.664, 20.043], [2.437, 15.657, 20.087], [2.438, 12.573, 20.086], [2.416, 9.567, 20.044], [2.413, 6.555, 20.04], [2.436, 3.533, 20.082], [2.438, 0.484, 20.081], [-0.422, 21.682, 20.02], [-0.418, 18.659, 20.017], [-0.433, 15.651, 20.083], [-0.434, 12.579, 20.083], [-0.418, 9.573, 20.017], [-0.422, 6.55, 20.02], [-0.458, 3.524, 20.068], [-0.459, 0.493, 20.069], [0.996, 20.17, 19.994], [1.001, 17.146, 20.015], [1.004, 14.114, 20.091], [1.001, 11.084, 20.016], [0.996, 8.059, 19.995], [0.993, 5.032, 20.012], [0.991, 2.007, 20.09], [0.994, 23.198, 20.012], [3.89, 20.17, 20.037], [3.892, 17.156, 20.058], [3.891, 14.115, 20.087], [3.892, 11.074, 20.057], [3.89, 8.06, 20.038], [3.884, 5.045, 20.061], [3.878, 2.008, 20.032], [3.885, 23.184, 20.061], [0.998, 20.17, 22.182], [0.998, 17.143, 22.182], [0.998, 14.116, 22.182], [0.998, 11.089, 22.182], [0.998, 8.062, 22.182], [0.998, 5.036, 22.182], [0.998, 2.009, 22.182], [0.998, 23.196, 22.182], [3.886, 20.17, 22.182], [3.886, 17.143, 22.182], [3.886, 14.116, 22.182], [3.886, 11.089, 22.182], [3.886, 8.062, 22.182], [3.886, 5.036, 22.182], [3.886, 2.009, 22.182], [3.886, 23.196, 22.182], [2.442, 18.656, 22.182], [2.442, 15.629, 22.182], [2.442, 12.603, 22.182], [2.442, 9.576, 22.182], [2.442, 6.549, 22.182], [2.442, 3.522, 22.182], [2.442, 0.496, 22.182], [2.442, 21.683, 22.182], [-0.446, 18.656, 22.182], [-0.446, 15.629, 22.182], [-0.446, 12.603, 22.182], [-0.446, 9.576, 22.182], [-0.446, 6.549, 22.182], [-0.446, 3.522, 22.182], [-0.446, 0.496, 22.182], [-0.446, 21.683, 22.182], [2.442, 21.683, 24.294], [2.442, 18.656, 24.294], [2.442, 15.629, 24.294], [2.442, 12.603, 24.294], [2.442, 9.576, 24.294], [2.442, 6.549, 24.294], [2.442, 3.522, 24.294], [2.442, 0.496, 24.294], [-0.446, 21.683, 24.294], [-0.446, 18.656, 24.294], [-0.446, 15.629, 24.294], [-0.446, 12.603, 24.294], [-0.446, 9.576, 24.294], [-0.446, 6.549, 24.294], [-0.446, 3.522, 24.294], [-0.446, 0.496, 24.294], [0.998, 20.17, 24.294], [0.998, 17.143, 24.294], [0.998, 14.116, 24.294], [0.998, 11.089, 24.294], [0.998, 8.062, 24.294], [0.998, 5.036, 24.294], [0.998, 2.009, 24.294], [0.998, 23.196, 24.294], [3.886, 20.17, 24.294], [3.886, 17.143, 24.294], [3.886, 14.116, 24.294], [3.886, 11.089, 24.294], [3.886, 8.062, 24.294], [3.886, 5.036, 24.294], [3.886, 2.009, 24.294], [3.886, 23.196, 24.294]]}, "structure_relaxed_by_DFT": {"cell_angstrom": [[5.776, 0.0, 0.0], [0.0, 24.214, 0.0], [0.0, 0.0, 29.794]], "elements": ["O", "O", "O", "O", "O", "O", "O", "O", "O", "La", "La", "La", "Sc", "Sc", "Sc", "Sc", "Sc", "Sc", "La", "La", "La", "O", "O", "O", "O", "O", "O", "O", "O", "O", "O", "O", "O", "O", "O", "O", "O", "O", "O", "La", "La", "La", "Sc", "Sc", "Sc", "Sc", "Sc", "Sc", "La", "La", "La", "O", "O", "O", "O", "O", "O", "O", "O", "O", "O", "O", "O", "O", "O", "O", "O", "O", "O", "La", "La", "La", "Sc", "Sc", "Sc", "Sc", "Sc", "Sc", "La", "La", "La", "O", "O", "O", "O", "O", "O", "O", "O", "O", "O", "O", "O", "O", "O", "O", "O", "O", "O", "La", "La", "La", "Sc", "Sc", "Sc", "Sc", "Sc", "Sc", "La", "La", "La", "O", "O", "O", "O", "O", "O", "O", "O", "O", "Ti", "Ti", "Ti", "Ti", "Ti", "Ti", "Ti", "Ti", "Ti", "Ti", "Ti", "Ti", "Ti", "Ti", "Ti", "Ti", "N", "N", "N", "N", "N", "N", "N", "N", "N", "N", "N", "N", "N", "N", "N", "N", "Ti", "Ti", "Ti", "Ti", "Ti", "Ti", "Ti", "Ti", "Ti", "Ti", "Ti", "Ti", "Ti", "Ti", "Ti", "Ti", "N", "N", "N", "N", "N", "N", "N", "N", "N", "N", "N", "N", "N", "N", "N", "N", "Ti", "Ti", "Ti", "Ti", "Ti", "Ti", "Ti", "Ti", "Ti", "Ti", "Ti", "Ti", "Ti", "Ti", "Ti", "Ti", "N", "N", "N", "N", "N", "N", "N", "N", "N", "N", "N", "N", "N", "N", "N", "N", "Ti", "Ti", "Ti", "Ti", "Ti", "Ti", "Ti", "Ti", "Ti", "Ti", "Ti", "Ti", "Ti", "Ti", "Ti", "Ti", "N", "N", "N", "N", "N", "N", "N", "N", "N", "N", "N", "N", "N", "N", "N", "N"], "positions_angstrom": [[3.713, 4.114, 5.5], [3.713, 12.186, 5.5], [3.713, 20.257, 5.5], [3.713, 8.003, 5.502], [3.713, 16.075, 5.502], [3.713, 24.146, 5.502], [0.271, 2.022, 5.806], [0.271, 10.094, 5.806], [0.271, 18.165, 5.806], [2.697, 6.058, 6.321], [2.697, 14.129, 6.321], [2.697, 22.2, 6.321], [5.529, 0.083, 6.372], [5.529, 8.155, 6.372], [5.529, 16.226, 6.372], [5.529, 3.96, 6.371], [5.529, 12.032, 6.371], [5.529, 20.103, 6.371], [2.684, 2.023, 6.149], [2.684, 10.094, 6.149], [2.684, 18.166, 6.149], [0.149, 6.058, 6.53], [0.149, 14.13, 6.53], [0.149, 22.201, 6.53], [1.631, 3.757, 7.514], [1.631, 11.828, 7.514], [1.631, 19.899, 7.514], [1.63, 0.295, 7.516], [1.63, 8.366, 7.516], [1.63, 16.438, 7.516], [4.666, 3.684, 8.126], [4.666, 11.755, 8.126], [4.666, 19.826, 8.126], [4.666, 0.357, 8.128], [4.666, 8.428, 8.128], [4.666, 16.499, 8.128], [3.124, 6.056, 8.607], [3.124, 14.128, 8.607], [3.124, 22.199, 8.607], [0.253, 2.021, 9.157], [0.253, 10.093, 9.157], [0.253, 18.164, 9.157], [2.876, 24.213, 9.166], [2.876, 8.07, 9.166], [2.876, 16.142, 9.166], [2.877, 4.042, 9.165], [2.877, 12.114, 9.165], [2.877, 20.185, 9.165], [5.584, 6.056, 9.18], [5.584, 14.127, 9.18], [5.584, 22.198, 9.18], [2.703, 2.02, 9.693], [2.703, 10.092, 9.693], [2.703, 18.163, 9.693], [1.18, 4.453, 10.339], [1.18, 12.525, 10.339], [1.18, 20.596, 10.339], [1.18, 7.654, 10.339], [1.18, 15.725, 10.339], [1.18, 23.796, 10.339], [4.064, 4.451, 10.87], [4.087, 12.553, 10.842], [4.086, 20.639, 10.822], [4.085, 7.615, 10.823], [4.087, 15.7, 10.844], [4.064, 23.803, 10.871], [5.596, 2.019, 11.507], [5.571, 10.094, 11.562], [5.571, 18.157, 11.565], [2.696, 6.069, 12.012], [2.709, 14.126, 12.029], [2.697, 22.183, 12.011], [5.772, 24.206, 12.033], [5.77, 8.032, 12.002], [5.778, 16.119, 12.023], [5.772, 4.046, 12.034], [5.778, 12.132, 12.023], [5.771, 20.22, 12.002], [3.11, 2.02, 12.047], [3.113, 10.106, 12.072], [3.112, 18.147, 12.074], [0.25, 6.023, 12.561], [0.279, 14.125, 12.569], [0.25, 22.229, 12.56], [1.686, 3.526, 13.259], [1.817, 11.828, 13.055], [1.782, 19.851, 13.045], [1.685, 0.514, 13.261], [1.78, 8.406, 13.047], [1.818, 16.422, 13.054], [4.504, 3.668, 13.684], [4.594, 12.034, 13.735], [4.556, 20.016, 13.644], [4.505, 0.368, 13.685], [4.554, 8.237, 13.644], [4.596, 16.214, 13.737], [3.04, 6.02, 14.472], [2.984, 14.125, 14.751], [3.04, 22.232, 14.473], [5.719, 2.018, 14.841], [5.592, 10.023, 14.954], [5.59, 18.227, 14.952], [2.747, 0.033, 14.911], [2.746, 8.111, 14.776], [2.687, 16.201, 14.843], [2.748, 4.004, 14.911], [2.686, 12.049, 14.845], [2.747, 20.142, 14.776], [5.509, 6.154, 14.908], [5.498, 14.125, 14.802], [5.51, 22.096, 14.906], [3.391, 2.016, 15.668], [3.194, 10.104, 15.062], [3.19, 18.149, 15.049], [0.965, 4.398, 15.79], [0.907, 11.888, 15.765], [0.971, 20.217, 15.727], [0.971, 8.031, 15.727], [0.91, 16.365, 15.766], [0.964, 23.85, 15.789], [0.986, 20.192, 17.728], [0.971, 17.043, 17.811], [0.989, 14.12, 18.043], [0.971, 11.198, 17.815], [0.986, 8.049, 17.729], [0.983, 4.972, 17.777], [0.952, 2.013, 18.06], [0.982, 23.269, 17.779], [3.86, 20.17, 17.945], [3.843, 17.156, 17.976], [3.845, 14.12, 18.023], [3.842, 11.082, 17.975], [3.86, 8.07, 17.946], [3.857, 5.026, 17.991], [3.791, 2.013, 17.756], [3.857, 23.214, 17.992], [2.414, 18.648, 17.866], [2.446, 15.608, 17.867], [2.446, 12.632, 17.866], [2.414, 9.591, 17.867], [2.424, 6.529, 17.818], [2.418, 3.51, 17.918], [2.418, 0.516, 17.918], [2.424, 21.711, 17.818], [-0.488, 18.622, 17.7], [-0.498, 15.588, 17.889], [-0.498, 12.65, 17.891], [-0.488, 9.617, 17.701], [-0.482, 6.513, 17.725], [-0.505, 3.486, 17.879], [-0.506, 0.539, 17.88], [-0.482, 21.727, 17.726], [2.391, 21.679, 19.966], [2.384, 18.671, 19.969], [2.406, 15.664, 20.01], [2.406, 12.576, 20.009], [2.384, 9.569, 19.969], [2.391, 6.56, 19.966], [2.415, 3.534, 20.011], [2.415, 0.492, 20.011], [-0.441, 21.689, 19.944], [-0.441, 18.66, 19.93], [-0.464, 15.652, 20.008], [-0.464, 12.587, 20.008], [-0.442, 9.579, 19.93], [-0.441, 6.55, 19.943], [-0.485, 3.521, 19.996], [-0.486, 0.504, 19.996], [0.969, 20.176, 19.935], [0.97, 17.147, 19.961], [0.972, 14.12, 20.013], [0.97, 11.092, 19.962], [0.969, 8.064, 19.935], [0.967, 5.029, 19.954], [0.964, 2.013, 20.016], [0.967, 23.211, 19.955], [3.866, 20.177, 19.942], [3.86, 17.163, 19.969], [3.858, 14.12, 19.992], [3.86, 11.076, 19.969], [3.866, 8.063, 19.942], [3.859, 5.049, 19.965], [3.85, 2.013, 19.953], [3.859, 23.191, 19.966], [0.973, 20.173, 22.105], [0.973, 17.146, 22.105], [0.973, 14.12, 22.105], [0.973, 11.093, 22.105], [0.973, 8.066, 22.105], [0.973, 5.039, 22.105], [0.973, 2.013, 22.105], [0.973, 23.2, 22.105], [3.86, 20.173, 22.105], [3.86, 17.146, 22.105], [3.86, 14.12, 22.105], [3.86, 11.093, 22.105], [3.86, 8.066, 22.105], [3.86, 5.039, 22.105], [3.86, 2.013, 22.105], [3.86, 23.2, 22.105], [2.417, 18.66, 22.105], [2.417, 15.633, 22.105], [2.417, 12.606, 22.105], [2.417, 9.58, 22.105], [2.417, 6.553, 22.105], [2.417, 3.526, 22.105], [2.417, 0.499, 22.105], [2.417, 21.687, 22.105], [-0.471, 18.66, 22.105], [-0.471, 15.633, 22.105], [-0.471, 12.606, 22.105], [-0.471, 9.58, 22.105], [-0.471, 6.553, 22.105], [-0.471, 3.526, 22.105], [-0.471, 0.499, 22.105], [-0.471, 21.687, 22.105], [2.417, 21.687, 24.218], [2.417, 18.66, 24.218], [2.417, 15.633, 24.218], [2.417, 12.606, 24.218], [2.417, 9.58, 24.218], [2.417, 6.553, 24.218], [2.417, 3.526, 24.218], [2.417, 0.499, 24.218], [-0.471, 21.687, 24.218], [-0.471, 18.66, 24.218], [-0.471, 15.633, 24.218], [-0.471, 12.606, 24.218], [-0.471, 9.58, 24.218], [-0.471, 6.553, 24.218], [-0.471, 3.526, 24.218], [-0.471, 0.499, 24.218], [0.973, 20.173, 24.218], [0.973, 17.146, 24.218], [0.973, 14.12, 24.218], [0.973, 11.093, 24.218], [0.973, 8.066, 24.218], [0.973, 5.039, 24.218], [0.973, 2.013, 24.218], [0.973, 23.2, 24.218], [3.86, 20.173, 24.218], [3.86, 17.146, 24.218], [3.86, 14.12, 24.218], [3.86, 11.093, 24.218], [3.86, 8.066, 24.218], [3.86, 5.039, 24.218], [3.86, 2.013, 24.218], [3.86, 23.2, 24.218]]}, "run_times": ["search of a film's placings with PET-MAD (248 atoms): 237 s on 16 vCPUs (AMD EPYC).", "r²SCAN+rVV10 relaxation of a slab, 5 runs (120 to 248 atoms): 73 to 1,070 s each on 16 vCPUs (AMD EPYC).", "r²SCAN+rVV10 levels of a slab (248 atoms): 230 s on 16 vCPUs (AMD EPYC)."]}